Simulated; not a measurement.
{"formula": "Au4Zn5", "space_group": "C2/m", "property": "relaxed structure and formation energy", "method": {"name": "r²SCAN", "program": "our DFT code", "known_error": "On alloys and other crystals with few anions or none in our tests, it missed measured formation enthalpies by 0.05 eV per atom and volumes by 1.5% on average. Its competing phases and elements may have used any of our builds. Put on one zero, their energies agreed within 0.13 meV per atom in nine of ten, but about one magnetic run in fifty ended in another state."}, "notes": ["The values with spin–orbit coupling rest on a further run, with no atom moved. All the others leave it out. In our tests on six compounds, our DFT code and VASP differed by 0.01 eV per atom on average in the coupling's effect on the formation energy.", "The hull is built from a list of measured and predicted phases of these elements, in the same method. Most of those were relaxed by a learned potential and then loosely by DFT, which in a few left the potential's cell as it was.", "In our tests the cohesive energies of 22 transition metals missed by 0.4 eV per atom on average, and a compound carries its elements' errors in proportion.", "The states at the Fermi level are averaged over about 0.1 eV.", "A label such as Au1 counts that element's sites, in the structure's order.", "The formation energy is relative to fcc Au and hcp Zn."], "values": {"formation_energy_eV_per_atom": -0.194, "energy_above_hull_meV_per_atom": 27, "cohesive_energy_eV_per_atom": 2.53, "band_gap_eV": 0.0, "states_at_fermi_level_per_eV_per_atom": 0.25, "unenhanced_sommerfeld_coefficient_mJ_per_K2_per_mol_of_atoms": 0.58, "density_g_per_cm3": 13.24, "volume_Å3_per_atom": 15.53, "magnetic_order": "none", "formation_energy_with_spin_orbit_eV_per_atom": -0.205, "band_gap_with_spin_orbit_eV": 0.0, "states_at_fermi_level_with_spin_orbit_per_eV_per_atom": 0.25, "dimensions_of_bonding": 3, "is_polar": false, "nearest_neighbours_Å": {"Au–Zn": 2.62}, "neighbours": {"Au1": "9 Zn at 2.62 to 2.93 Å and 3 Au (1 at 2.91 and 2 at 2.94 Å) [cuboctahedron]", "Au2": "8 Zn at 2.72 to 2.85 Å and 4 Au (2 at 2.92 and 2 at 2.94 Å) [cuboctahedron]", "Zn1": "8 Au (4 at 2.72, 2 at 2.78 and 2 at 2.85 Å) and 4 Zn at 2.89 Å [cuboctahedron]", "Zn2": "7 Au at 2.69 to 2.93 Å and 5 Zn (2 at 2.85 and 3 at 2.89 Å) [cuboctahedron]", "Zn3": "6 Au at 2.62 to 2.84 Å and 6 Zn at 2.62 to 2.89 Å [cuboctahedron]"}, "lowest_mixture_of_other_formulas": [{"formula": "AuZn", "space_group": "P2_13", "share_of_atoms": 0.778, "formation_energy_eV_per_atom": -0.232, "structure_is_by_analogy": true}, {"formula": "AuZn3", "space_group": "Pm-3n", "share_of_atoms": 0.222, "formation_energy_eV_per_atom": -0.18, "structure_is_from": "the Materials Project"}], "energy_above_that_mixture_meV_per_atom": 27}, "structure": {"cell": {"a": 8.608, "b": 3.987, "c": 8.417, "beta": 104.58}, "sites": [["Au", "4i", 0.0298, 0, 0.3371], ["Au", "4i", 0.3411, 0, 0.1126], ["Zn", "2a", 0, 0, 0], ["Zn", "4i", 0.3205, 0, 0.779], ["Zn", "4i", 0.3436, 0, 0.4424]], "relaxed_in": "r²SCAN", "before_relaxation": {"source": "a calculated one from the Alexandria database", "space_group": "P-1", "cell": {"a": 3.98, "b": 4.863, "c": 8.573, "alpha": 104.2, "beta": 90.75, "gamma": 114.15}, "sites": [["Au", "2i", 0.0333, 0.0627, 0.3384], ["Au", "2i", 0.3422, 0.6834, 0.1123], ["Zn", "1a", 0, 0, 0], ["Zn", "2i", 0.3201, 0.6409, 0.7792], ["Zn", "2i", 0.3422, 0.6877, 0.4406]]}}, "notes_on_the_results": {"notes": ["DFT reaches this structure both by itself and after a learned potential has taken the relaxation's first steps. No distortion of lower symmetry was looked for, except any that an order of spins or orbitals brings, so the crystal may be unstable against one.", "The crystal's relaxation began in space group P-1 with 9 atoms in the primitive cell, and ended within 0.03 Å of the higher symmetry of space group C2/m.", "The AuZn in the mixture lies 10 meV per atom below a measured form, which is in space group Pm-3m (COD 1510322).", "No other structure of this formula was found to lie lower.", "No lower state came from starting with parallel spins."]}, "run_times": {"relaxation_and_ground_state": ["The learned potential PET-MAD, first guess at the structure, which DFT may not use (9 atoms): 13 s on 4 vCPUs (AMD EPYC).", "Our DFT code, r²SCAN single point, 3 runs (9 atoms): from 12 s (252 k-points, light settings) to 20 s (80 k-points, spin-polarised) on 4 vCPUs (AMD EPYC), summing to 47 s.", "Our DFT code, r²SCAN single point, 2 runs (9 atoms, 252 k-points, spin-polarised, light settings): 11 to 14 s each on 16 vCPUs (AMD EPYC).", "Our DFT code, r²SCAN relaxation, 3 runs (9 atoms): from 13 s (120 k-points, 7 steps) to 55 s (288 k-points, 10 steps) on 16 vCPUs (AMD EPYC), summing to 1.8 min.", "Our DFT code, r²SCAN single point with band energies (9 atoms, 360 k-points, bands at 788 k-points): 22 s on 16 vCPUs (AMD EPYC).", "Our DFT code, r²SCAN single point with density of states (9 atoms, 144 k-points, 1,152-point k-mesh for the density of states): 10 s on 16 vCPUs (AMD EPYC).", "Our DFT code, r²SCAN+SOC single point with density of states (9 atoms, 144 k-points, 1,152-point k-mesh for the density of states): 63 s on 16 vCPUs (AMD EPYC).", "Together these used 65 vCPU-minutes."]}}